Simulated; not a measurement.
{"formula": "La2Pu2O7", "space_group": "Fd-3m", "property": "effective masses", "method": {"name": "r²SCAN without spin–orbit coupling or phonons, as the bare bands' conductivity masses, averaged over each edge's carriers at 300 K", "program": "The DFT code and BoltzTraP2 26.3.1"}, "notes": ["The distance to the next band is the least at one k-point, among the states within 0.1 eV of the edge.", "The masses are averaged over magnetic domains.", "A density-of-states mass is that of one band with both spins which would hold as many carriers.", "The moments are held in their order, which a real crystal may have lost at 300 K. Another order, even of nearly the same energy, can halve or double a heavy mass.", "In reality an actinide's 5f bands are much changed by spin–orbit coupling and by correlation, which are left out, so the figures for any edge that is made of them are only a rough guide.", "The remaining notes are on the crystal's structure and ground state.", "A partly filled 5f shell has several states in r²SCAN, and a calculation can end in one that is up to 0.1 eV per atom above the lowest, with another gap and another ranking of the magnetic orders.", "r²SCAN puts the filled 5f levels of plutonium too high and the empty ones too low, so the real gap may be much wider than r²SCAN's, as it was by 1.5 to 2 eV in our tests of three dioxides.", "The ground state's two gaps alone don't show whether spin–orbit coupling has inverted the bands.", "With spin–orbit coupling a gap in r²SCAN is usually too narrow, unless the bands are inverted, so it needn't be nearer the real one than the gap without.", "r²SCAN can choose the wrong magnetic order, or give one to a crystal that really has none."], "caution": "Some of these results are doubtful; see the notes after them.", "values": {"electron_mass_mₑ": 10, "electron_density_of_states_mass_mₑ": 7.4, "effective_density_of_conduction_states_at_300_K_per_cm3": 5.1e+20, "conduction_bottom_at": "Γ", "distance_to_the_next_conduction_band_of_its_spin_eV": 0.05, "distance_to_the_conduction_bottom_of_the_other_spin_eV": 0.98, "hole_mass_mₑ": 4.7, "hole_density_of_states_mass_mₑ": 5.1, "effective_density_of_valence_states_at_300_K_per_cm3": 2.9e+20, "valence_top_at": "Γ", "distance_to_the_next_valence_band_of_its_spin_eV": 0.0, "distance_to_the_valence_top_of_the_other_spin_eV": 2.08}, "structure": {"origin_choice": 2, "cell": {"a": 11.136}, "sites": [["La", "16c", 0, 0, 0], ["Pu", "16d", 0.5, 0.5, 0.5], ["O", "8a", 0.125, 0.125, 0.125], ["O", "48f", 0.407, 0.125, 0.125]], "relaxed_in": "r²SCAN", "starting_structure": "a calculated one from the Alexandria database"}, "ground_state": {"method": "r²SCAN", "program": "dft", "energy_above_hull_meV_per_atom": 19, "magnetic_order": "ferromagnetic", "kind_of_order_is_decided_in_this_method": false}, "notes_on_the_results": {"notes": ["Two bands of one spin meet at the valence top, to within 5 meV.", "The gap of these bands, 0.76 eV, is well under HSE06's, 2.96, so their edges may be other states than the real ones, or have other shapes.", "The remaining notes are on the crystal's structure and ground state.", "The ground state's moments on plutonium are the spins alone, without the orbital moments that spin–orbit coupling brings. The real moments on plutonium, and their order, may be quite different, or they may vanish.", "The magnetic order is undecided, since the lowest states are too close to rank with confidence.", "The gap depends on the order: in r²SCAN and on the same k-points, another state, with a net moment of 4.0 μB per formula unit, has a gap that is 0.21 eV wider.", "A distortion to a lower symmetry shifts atoms by up to 0.02 Å, which is averaged out in the structure that is given."], "on_the_method": {"known_error": "We have no test on magnets or on bands as narrow as its electrons' and holes', whose masses depend strongly on the functional, and whose real carriers often hop as small polarons."}}, "run_times": {"this_property": ["r²SCAN single point with band energies, 5 runs (22 atoms, 5×5×5 k-mesh, spin-polarised): from 64 s (bands at 28 k-points) to 4.2 min (bands at 320 k-points) on 16 vCPUs (Intel Xeon), summing to 11 min.", "BoltzTraP2, band interpolation and Boltzmann transport (22 atoms, 15 bands, 149 irreducible k-points): 8 s on 4 vCPUs (AMD EPYC).", "Together these used 3.0 vCPU-hours."]}}